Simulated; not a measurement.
{"formula": "MgCd3Te4", "space_group": "I-42m", "property": "point defect", "of": {"defect": "Cd on Mg's site"}, "method": {"name": "HSE06 supercell at one k-point, with the atoms held where r²SCAN+rVV10 left them after a search in PBEsol, and corrected for its size", "program": "VASP 6.6.1, with our DFT code for the band gap and the permittivities, and pydefect 0.10.1 for the correction", "known_error": "This sort of defect wasn't checked systematically, but donors' levels deeper than 0.1 eV were 0.3 eV from measured ones on average, and anion vacancies' 0.5 eV."}, "notes": ["Charges from +2 to −2 were calculated, in a supercell of 48 atoms whose images lie 12.2 Å apart. There, at one mean-value k-point, away from Γ, VASP relaxed 15 defect structures with PBEsol, and then, with r²SCAN+rVV10, the best at each charge that the defect held. A relaxation stops, often at its first step in the second functional, once it is predicted to gain under 4 meV more in the first or 8 meV in the second, and that gain is counted. One that runs out of steps may have up to 50 meV left. The size correction (after Kumagai and Oba) uses a static permittivity of 9.5.", "An electron that might trap itself beside it wasn't sought. Only the nearest neighbours are listed, so longer bonds may be left out.", "The remaining notes are on the crystal's structure and ground state.", "The gap in r²SCAN+rVV10 is typically 20 to 30% too narrow, by our tests.", "With spin–orbit coupling a gap in r²SCAN+rVV10 is usually too narrow, so it needn't be nearer the real one than the gap without."], "values": {"host_band_gap_eV": 2.01, "stable_charges": [0], "transition_levels": []}, "structure": {"cell": {"a": 6.497, "c": 12.993}, "sites": [["Mg", "2a", 0, 0, 0], ["Cd", "2b", 0, 0, 0.5], ["Cd", "4d", 0, 0.5, 0.25], ["Te", "8i", 0.2472, 0.2472, 0.1237]], "relaxed_in": "r²SCAN+rVV10", "starting_structure": "a calculated one from the Alexandria database"}, "ground_state": {"method": "r²SCAN+rVV10", "program": "our DFT code", "energy_above_hull_meV_per_atom": 2, "magnetic_order": "none"}, "notes_on_the_results": {"notes": ["VASP then ran HSE06 on one of the defect's structures and on the perfect cell, with the atoms held. Those are the states that were stable in r²SCAN or might become so, and the hybrid hasn't tested any other charge. The valence-band top is the perfect cell's highest level, moved by r²SCAN's step from its k-point to the true top, and the gap of 2.0 eV is HSE06's by our DFT code. These values leave out spin–orbit coupling, which narrows the ground state's gap by 0.26 eV.", "The defect is neutral at every Fermi level, with no level found in the gap. No positive state was found to be stable in the gap. No negative state was found to be stable in the gap.", "Counting from the valence-band top, the study from r²SCAN+rVV10's energies, in the same gap, has no level in the gap.", "At a charge of 0, it has 4 Te at 2.83 Å, where Mg had 4 Te at 2.78 Å."]}, "run_times": {"this_property": ["Our DFT code, r²SCAN single point, 2 runs (8 atoms): 9 s (32 k-points) and 12 s (147 k-points) on 4 vCPUs (AMD EPYC).", "Our DFT code, r²SCAN single point with band energies, 3 runs (8 atoms): from 8 s (32 k-points, bands at 10 k-points) to 14 s (32 k-points, bands at 39 k-points) on 4 vCPUs (AMD EPYC), summing to 33 s.", "Our DFT code, HSE06 single point with band energies (8 atoms, 32 k-points, bands at 1 k-point): 45 s on 16 vCPUs (AMD EPYC).", "Our DFT code, r²SCAN DFPT Γ-point phonons, permittivity and Born charges with their ground state (8 atoms, 75 k-points, 7×7×7 k-mesh for the density and further k-points of its own for the field's response): 57 s on 16 vCPUs (AMD EPYC).", "pydefect, finite-size charge corrections, 14 runs: 2 s each on 4 vCPUs, summing to 28 s.", "Its runs, timed or not, include those on the perfect crystal, and the semilocal search for the defect's structures."]}}